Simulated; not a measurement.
{"series": "Core levels after adsorption of TaCl5 on H-ended (100) faces", "what_changes": "the semiconductor", "about": "These values are gathered from the members' own records, and the series may have further members that aren't given here. A pair of members is compared in the methods that have both. The methods disagree on it if two put it in opposite orders, each by more than any stated margin, and it's otherwise too close to tell if one is within that margin. Signs are counted likewise. A percentage is null where the mean size is within the margin. Agreement between methods doesn't show that they're right.", "quantities": [{"quantity": "Ta 4f7/2 binding energy from the clean face's vacuum level, in eV", "methods_and_checks": ["Plane-wave PAW DFT in VASP 6.6.1, as the difference of total energies with and without a core hole, corrected on a surface for the hole's periodic images. Each functional takes the same structure, which r²SCAN+rVV10 in our DFT code relaxed, mostly from a learned potential's proposal. Each element's binding energies are tied to one measured line, so the functionals' agreement on their size shows little, and it's their changes between members that test them. The runs have a frozen core, and on our test molecules r²SCAN's 2p shifts of Al, Si, P and S were on average 6 to 7% larger than all-electron PySCF's, by up to 0.6 eV, and some metals' were off by as large a share or more. A small shift whose initial- and final-state parts nearly cancel can be off by a larger one. A member with unlike atoms of an element gives the sort that its note names. Unless the quantity names an element, that atom can be of another element from one member to the next, as the one that binds comes first. Outside metals each face has its own zero, its vacuum level, so a change of binding energy between faces includes that of their potentials, and spectra wouldn't show it as it stands. Members can differ in their site and coverage, and their own records have the known errors."], "members": [{"member": "Si(100)-(2×1), with one H on each dimer atom", "note": "4f7/2 of Ta in TaCl5, bonded to H and 5 Cl; its own record has a doubt; its sort is unchecked against measurements. Its energy was slow to settle, probably as electrons drifted into a level that the hole pulls down, so every functional's value may include some or all of that transfer. Its values, but for PBEsol's, are from a second start, which stops sooner, with less transfer of electrons, and where a transfer is real the first may be the better.", "PBEsol": 30.97}, {"member": "Si₀.₅Ge₀.₅(100)-(2×1), with one H on each dimer atom", "note": "4f7/2 of Ta in TaCl5, bonded to H and 5 Cl; its own record has a doubt; its sort is unchecked against measurements. Its energy was slow to settle, probably as electrons drifted into a level that the hole pulls down, so every functional's value may include some or all of that transfer. Its values, but for PBEsol's, are from a second start, which stops sooner, with less transfer of electrons, and where a transfer is real the first may be the better.", "PBEsol": 30.84}]}, {"quantity": "shift from free TaCl5's Ta bonded to 5 Cl, in eV", "methods_and_checks": ["Plane-wave PAW DFT in VASP 6.6.1, as the difference of total energies with and without a core hole, corrected on a surface for the hole's periodic images. Each functional takes the same structure, which r²SCAN+rVV10 in our DFT code relaxed, mostly from a learned potential's proposal. Each element's binding energies are tied to one measured line, so the functionals' agreement on their size shows little, and it's their changes between members that test them. The runs have a frozen core, and on our test molecules r²SCAN's 2p shifts of Al, Si, P and S were on average 6 to 7% larger than all-electron PySCF's, by up to 0.6 eV, and some metals' were off by as large a share or more. A small shift whose initial- and final-state parts nearly cancel can be off by a larger one. A member with unlike atoms of an element gives the sort that its note names. Unless the quantity names an element, that atom can be of another element from one member to the next, as the one that binds comes first. Outside metals each face has its own zero, its vacuum level, so a change of binding energy between faces includes that of their potentials, and spectra wouldn't show it as it stands. Members can differ in their site and coverage, and their own records have the known errors."], "members": [{"member": "Si(100)-(2×1), with one H on each dimer atom", "note": "4f7/2 of Ta in TaCl5, bonded to H and 5 Cl; counted from free TaCl5's Ta bonded to 5 Cl; its own record has a doubt; its sort is unchecked against measurements. Its energy was slow to settle, probably as electrons drifted into a level that the hole pulls down, so every functional's value may include some or all of that transfer. Its values, but for PBEsol's, are from a second start, which stops sooner, with less transfer of electrons, and where a transfer is real the first may be the better.", "PBEsol": -2.28}, {"member": "Si₀.₅Ge₀.₅(100)-(2×1), with one H on each dimer atom", "note": "4f7/2 of Ta in TaCl5, bonded to H and 5 Cl; counted from free TaCl5's Ta bonded to 5 Cl; its own record has a doubt; its sort is unchecked against measurements. Its energy was slow to settle, probably as electrons drifted into a level that the hole pulls down, so every functional's value may include some or all of that transfer. Its values, but for PBEsol's, are from a second start, which stops sooner, with less transfer of electrons, and where a transfer is real the first may be the better.", "HSE06": -2.34, "PBEsol": -2.41}]}, {"quantity": "Cl 2p3/2 binding energy from the clean face's vacuum level, in eV", "methods_and_checks": ["Plane-wave PAW DFT in VASP 6.6.1, as the difference of total energies with and without a core hole, corrected on a surface for the hole's periodic images. Each functional takes the same structure, which r²SCAN+rVV10 in our DFT code relaxed, mostly from a learned potential's proposal. Each element's binding energies are tied to one measured line, so the functionals' agreement on their size shows little, and it's their changes between members that test them. The runs have a frozen core, and on our test molecules r²SCAN's 2p shifts of Al, Si, P and S were on average 6 to 7% larger than all-electron PySCF's, by up to 0.6 eV, and some metals' were off by as large a share or more. A small shift whose initial- and final-state parts nearly cancel can be off by a larger one. A member with unlike atoms of an element gives the sort that its note names. Unless the quantity names an element, that atom can be of another element from one member to the next, as the one that binds comes first. Outside metals each face has its own zero, its vacuum level, so a change of binding energy between faces includes that of their potentials, and spectra wouldn't show it as it stands. Members can differ in their site and coverage, and their own records have the known errors."], "members": [{"member": "Si(100)-(2×1), with one H on each dimer atom", "note": "2p3/2 of Cl in TaCl5, bonded to Ta; the mean of 4 at 203.84 and 1 at 204.57 in r²SCAN; its sort is unchecked against measurements", "r²SCAN": 203.98, "HSE06": 204.01, "PBEsol": 203.94}, {"member": "Si₀.₅Ge₀.₅(100)-(2×1), with one H on each dimer atom", "note": "2p3/2 of Cl in TaCl5, bonded to Ta; the mean of 4 at 203.64 and 1 at 204.38 in r²SCAN; its sort is unchecked against measurements", "r²SCAN": 203.79, "HSE06": 203.81, "PBEsol": 203.76}], "agreement": {"margin": 0.1, "all methods": {"on_each_member's_sign": {"agree": 2, "disagree": 0}, "on_each_pair's_order": {"agree": 1, "disagree": 0}}, "HSE06 against r²SCAN": {"on_each_member's_sign": {"agree": 2, "disagree": 0}, "on_each_pair's_order": {"agree": 1, "disagree": 0}, "mean_difference": 0.025, "mean_absolute_difference_as_percent_of_the_mean_size": 0.0, "mean_absolute_difference_in_changes_between_members_as_percent_of_their_mean_size": 5.3}, "PBEsol against r²SCAN": {"on_each_member's_sign": {"agree": 2, "disagree": 0}, "on_each_pair's_order": {"agree": 1, "disagree": 0}, "mean_difference": -0.035, "mean_absolute_difference_as_percent_of_the_mean_size": 0.0, "mean_absolute_difference_in_changes_between_members_as_percent_of_their_mean_size": 5.3}}}, {"quantity": "shift from free TaCl5's Cl bonded to Ta, in eV", "methods_and_checks": ["Plane-wave PAW DFT in VASP 6.6.1, as the difference of total energies with and without a core hole, corrected on a surface for the hole's periodic images. Each functional takes the same structure, which r²SCAN+rVV10 in our DFT code relaxed, mostly from a learned potential's proposal. Each element's binding energies are tied to one measured line, so the functionals' agreement on their size shows little, and it's their changes between members that test them. The runs have a frozen core, and on our test molecules r²SCAN's 2p shifts of Al, Si, P and S were on average 6 to 7% larger than all-electron PySCF's, by up to 0.6 eV, and some metals' were off by as large a share or more. A small shift whose initial- and final-state parts nearly cancel can be off by a larger one. A member with unlike atoms of an element gives the sort that its note names. Unless the quantity names an element, that atom can be of another element from one member to the next, as the one that binds comes first. Outside metals each face has its own zero, its vacuum level, so a change of binding energy between faces includes that of their potentials, and spectra wouldn't show it as it stands. Members can differ in their site and coverage, and their own records have the known errors."], "members": [{"member": "Si(100)-(2×1), with one H on each dimer atom", "note": "2p3/2 of Cl in TaCl5, bonded to Ta; the mean of 4 at -2.13 and 1 at -1.39 in r²SCAN; counted from free TaCl5's Cl bonded to Ta (the mean of 5 such atoms, at 205.97 eV in r²SCAN, which lie from 205.54 to 206.26); its sort is unchecked against measurements", "r²SCAN": -1.98, "HSE06": -1.99, "PBEsol": -2.03}, {"member": "Si₀.₅Ge₀.₅(100)-(2×1), with one H on each dimer atom", "note": "2p3/2 of Cl in TaCl5, bonded to Ta; the mean of 4 at -2.33 and 1 at -1.58 in r²SCAN; counted from free TaCl5's Cl bonded to Ta (the mean of 5 such atoms, at 205.97 eV in r²SCAN, which lie from 205.54 to 206.26); its sort is unchecked against measurements", "r²SCAN": -2.18, "HSE06": -2.19, "PBEsol": -2.21}], "agreement": {"margin": 0.1, "all methods": {"on_each_member's_sign": {"agree": 2, "disagree": 0}, "on_each_pair's_order": {"agree": 1, "disagree": 0}}, "HSE06 against r²SCAN": {"on_each_member's_sign": {"agree": 2, "disagree": 0}, "on_each_pair's_order": {"agree": 1, "disagree": 0}, "mean_difference": -0.01, "mean_absolute_difference_as_percent_of_the_mean_size": 0.5, "mean_absolute_difference_in_changes_between_members_as_percent_of_their_mean_size": 0.0}, "PBEsol against r²SCAN": {"on_each_member's_sign": {"agree": 2, "disagree": 0}, "on_each_pair's_order": {"agree": 1, "disagree": 0}, "mean_difference": -0.04, "mean_absolute_difference_as_percent_of_the_mean_size": 1.9, "mean_absolute_difference_in_changes_between_members_as_percent_of_their_mean_size": 10.0}}}]}